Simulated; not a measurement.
{"formula": "Mn3Fe2W(PO4)6", "space_group": "P1", "property": "relaxed structure and formation energy", "method": {"name": "r²SCAN+U (U = 1.7 eV on Mn, 2.5 eV on Fe and 3 eV on W)", "program": "dft", "known_error": "On oxides and halides with a U in our tests, it missed measured formation enthalpies by 0.03 eV per atom and volumes by 1% on average. Its competing phases and elements may have used any of our builds. Put on one zero, their energies agreed within 0.13 meV per atom in nine of ten, but about one magnetic run in fifty ended in another state."}, "notes": ["A learned potential took the relaxation's first steps, and DFT finished it. No distortion of lower symmetry was looked for, except any that an order of spins or orbitals brings, so the crystal may be unstable against one.", "The values with spin–orbit coupling rest on a further run, with no atom moved and the spins started along c. All the others leave it out.", "The hull is built from a list of measured and predicted phases of these elements, in the same method. Most of those were relaxed by a learned potential and then loosely by DFT, which in a few left the potential's cell as it was.", "The energies of the metals with a U, and of O₂, F₂ and Cl₂, each have a shift that is fitted to measured formation enthalpies.", "A label such as Mn1 counts that element's sites, in the structure's order.", "The formation energy is relative to Mn's fitted energy, Fe's fitted energy, W's fitted energy, black P (measured enthalpies usually start from red P or else from white P, which lies higher) and O₂'s fitted energy.", "The formation energy isn't corrected for spin–orbit coupling.", "In our tests on oxides, the gap in r²SCAN with a U missed measured ones by 0.5 eV on average, and was about as often too wide as too narrow.", "r²SCAN+U can choose the wrong magnetic order, or give one to a crystal that really has none.", "With a U, an order of the d orbitals can distort a crystal far more than it really does."], "caution": "Some of these results are doubtful; see the notes after them.", "values": {"formation_energy_eV_per_atom": -2.253, "energy_above_hull_meV_per_atom": 86, "band_gap_eV": 0.76, "gap_is_direct": false, "least_direct_gap_eV": 0.77, "density_g_per_cm3": 3.8, "volume_Å3_per_atom": 12.52, "magnetic_order": "ferrimagnetic", "kind_of_order_is_decided_in_this_method": false, "net_moment_μB_per_formula_unit": 13.0, "band_gap_with_spin_orbit_eV": 0.75, "dimensions_of_bonding": 3, "is_polar": true, "nearest_neighbours_Å": {"P–O": 1.48, "Mn–O": 1.86, "W–O": 1.86, "Fe–O": 2.01}, "neighbours": {"Mn1": "6 O at 2.06 to 2.50 Å [MnO₆ octahedron, uneven bonds, angles 68 to 111°]", "Mn2": "6 O (5 at 1.86 to 2.00 and 1 at 2.25 Å) [MnO₆ octahedron, uneven bonds, angles 77 to 104°]", "Mn3": "6 O at 2.04 to 2.27 Å [MnO₆ octahedron, uneven bonds, angles 71 to 107°]", "Fe1": "6 O at 2.03 to 2.61 Å", "Fe2": "6 O at 2.01 to 2.10 Å [FeO₆ octahedron, angles 79 to 102°]", "W": "6 O at 1.86 to 1.99 Å [WO₆ octahedron, angles 80 to 96°]", "P1, P2, P3, P4, P5 and P6": "4 O at 1.48 to 1.63 Å", "O1, O4, O6, O8, O11, O16, O20, O21 and O24": "1 P at 1.48 to 1.52 Å and 1 Mn at 1.86 to 2.08 Å (P–O–Mn 132 to 158°)", "O2, O3, O15, O18, O19 and O22": "1 P at 1.52 to 1.54 Å, 1 Fe at 2.01 to 2.10 Å and 1 Mn at 2.25 to 2.50 Å", "O5 and O10": "1 P at 1.61 to 1.63 Å, 1 W at 1.93 to 1.94 Å (P–O–W 137 to 139°) and 1 Fe at 2.36 to 2.61 Å", "O7, O12 and O23": "1 P at 1.54 Å, 1 Mn at 1.95 to 2.18 Å and 1 Fe at 2.07 to 2.23 Å", "O9, O13 and O17": "1 P at 1.60 to 1.62 Å and 1 W at 1.86 to 1.87 Å (P–O–W 158 to 164°)", "O14": "1 P at 1.63 Å, 1 W at 1.99 Å (P–O–W 134°) and 1 Fe at 2.26 Å"}, "shortest_distances_of_other_pairs_Å": {"Mn–Fe": 2.9, "Fe–W": 3.16}, "lowest_mixture_of_other_formulas": [{"formula": "Mn2P2O7", "space_group": "C2/m", "share_of_atoms": 0.458, "formation_energy_eV_per_atom": -2.459}, {"formula": "FePO4", "space_group": "P-1", "share_of_atoms": 0.333, "formation_energy_eV_per_atom": -2.197, "structure_is_from": "the Materials Project"}, {"formula": "W2O3(PO4)2", "space_group": "Pnma", "share_of_atoms": 0.208, "formation_energy_eV_per_atom": -2.304, "structure_is_from": "the Materials Project"}], "energy_above_that_mixture_meV_per_atom": 86}, "structure": {"cell": {"a": 8.405, "b": 8.583, "c": 8.644, "alpha": 60.32, "beta": 89.89, "gamma": 61.1}, "sites": [["Mn", "1a", 0, 0, 0], ["Mn", "1a", 0.2106, 0.4035, 0.7912], ["Mn", "1a", 0.7026, 0.4088, 0.2891], ["Fe", "1a", 0.3589, 0.6745, 0.6523], ["Fe", "1a", 0.8511, 0.6956, 0.1475], ["W", "1a", 0.4995, 0.9893, 0.4997], ["P", "1a", 0.0971, 0.2245, 0.5878], ["P", "1a", 0.3007, 0.4945, 0.0942], ["P", "1a", 0.4008, 0.9005, 0.1909], ["P", "1a", 0.6126, 0.1881, 0.7055], ["P", "1a", 0.8068, 0.5045, 0.889], ["P", "1a", 0.9117, 0.904, 0.3893], ["O", "1a", 0.0509, 0.089, 0.7449], ["O", "1a", 0.1043, 0.7392, 0.5445], ["O", "1a", 0.1064, 0.6254, 0.109], ["O", "1a", 0.1784, 0.3274, 0.6313], ["O", "1a", 0.258, 0.0598, 0.5476], ["O", "1a", 0.2582, 0.8435, 0.192], ["O", "1a", 0.2806, 0.518, 0.9055], ["O", "1a", 0.3319, 0.1291, 0.045], ["O", "1a", 0.3864, 0.2489, 0.2648], ["O", "1a", 0.4425, 0.8612, 0.3948], ["O", "1a", 0.4445, 0.5406, 0.1186], ["O", "1a", 0.4514, 0.3582, 0.7285], ["O", "1a", 0.5309, 0.0924, 0.6354], ["O", "1a", 0.5975, 0.7001, 0.7303], ["O", "1a", 0.5996, 0.7468, 0.1927], ["O", "1a", 0.681, 0.2971, 0.5553], ["O", "1a", 0.743, 0.8948, 0.4765], ["O", "1a", 0.7605, 0.9904, 0.8962], ["O", "1a", 0.803, 0.5482, 0.0418], ["O", "1a", 0.8143, 0.3069, 0.9403], ["O", "1a", 0.8609, 0.1265, 0.3076], ["O", "1a", 0.9002, 0.8469, 0.2493], ["O", "1a", 0.9416, 0.4038, 0.3958], ["O", "1a", 0.9544, 0.5305, 0.799]], "relaxed_in": "r²SCAN+U (U = 1.7 eV on Mn, 2.5 eV on Fe and 3 eV on W)", "before_relaxation": {"source": "a calculated one from the Materials Project", "space_group": "R3", "cell": {"a": 8.802, "c": 21.016}, "sites": [["Mn", "3a", 0, 0, 0], ["Mn", "3a", 0, 0, 0.2048], ["Mn", "3a", 0, 0, 0.4986], ["Fe", "3a", 0, 0, 0.3534], ["Fe", "3a", 0, 0, 0.8619], ["W", "3a", 0, 0, 0.71], ["P", "9b", 0.0074, 0.3024, 0.0999], ["P", "9b", 0.035, 0.6697, 0.2693], ["O", "9b", 0.0008, 0.1718, 0.7703], ["O", "9b", 0.0162, 0.826, 0.6614], ["O", "9b", 0.0225, 0.8339, 0.2877], ["O", "9b", 0.1189, 0.4511, 0.8288], ["O", "9b", 0.1324, 0.4601, 0.707], ["O", "9b", 0.1372, 0.6844, 0.2103], ["O", "9b", 0.1622, 0.68, 0.5969], ["O", "9b", 0.1656, 0.4922, 0.09]]}}, "notes_on_the_results": {"notes": ["The crystal's relaxation began in space group R3 with 36 atoms in the primitive cell, and didn't keep that symmetry.", "Through its 6 O, each Mn shares a face with 1 Fe, and corners with 6 P. Through its 6 O, Fe1 shares faces with 1 Mn and 1 W, and corners with 6 P. Through its 6 O, Fe2 shares faces with 2 Mn, and corners with 6 P. Through its 6 O, W shares a face with 1 Fe, and corners with 6 P. Through its 4 O, each P shares corners with 3 Mn, 2 Fe and 1 W.", "The FePO₄ in the mixture lies 17 meV per atom below a measured form, which is in space group P3_121 (COD 1518115).", "No other structure of this formula was found to lie lower.", "The magnetic order is undecided, since the lowest states are too close to rank with confidence.", "Occupations of the d shells' natural orbitals, out of 1 for each spin, with U = 2.5 eV on Fe and 1.7 eV on Mn and 3 eV on W: Mn2, majority 1.00, 0.99 × 2, 0.98, 0.42 and minority 0.21, 0.14, 0.08, 0.07, 0.06; Mn1, majority 1.00 × 2, 0.99 × 2, 0.98 and minority 0.08, 0.07, 0.03 × 2, 0.02; Mn3, majority 0.99 × 3, 0.97, 0.96 and minority 0.09, 0.08, 0.03 × 2, 0.02; Fe2, majority 1.00, 0.99 × 4 and minority 0.22, 0.20, 0.11 × 2, 0.06. Other sites are left out.", "The electrons with a U may settle in several states, and this is the lowest that a search found in this cell. The orbitals with a U have less symmetry than the starting structure, and the atoms were free to follow.", "The band gap is indirect, from Γ to the zone-boundary point k = (0, 0.5, 0.5). Both edges of the gap belong to the majority spin. The least direct gap within one spin lies at a point near k = (−0.06, 0.28, 0.47). Here k is in the reciprocal axes of the conventional cell."]}, "run_times": {"relaxation_and_ground_state": ["The learned potential PET-OMat, first guess at the structure, which DFT may not use (36 atoms): 15 s on 4 vCPUs (AMD EPYC).", "r²SCAN+U single point, 5 runs (36 atoms, 3×3×3 k-mesh, spin-polarised): 35 s to 2.1 min each on 16 vCPUs, summing to 7.5 min.", "r²SCAN+U search for the lowest filling of the orbitals, 3 runs (36 atoms, spin-polarised, light settings): from 2.2 min (8 k-points) to 30 min (9 k-points) on 4 vCPUs (Intel Xeon), summing to 48 min.", "r²SCAN+U single point, 58 runs (spin-polarised): from 20 s (36 atoms, 3×3×3 k-mesh, light settings) to 4.1 min (36 atoms, 192 k-points) on 16 vCPUs, summing to 77 min.", "r²SCAN+U relaxation, 5 runs (spin-polarised): from 2.4 min (36 atoms, 48 k-points, 8 steps) to 7.7 min (72 atoms, 24 k-points, 8 steps) on 16 vCPUs, summing to 26 min.", "r²SCAN+U single point with band energies, 3 runs (36 atoms, spin-polarised): from 41 s (3×3×3 k-mesh, bands at 18 k-points) to 5.6 min (144 k-points, bands at 181 k-points) on 16 vCPUs (AMD EPYC), summing to 8.9 min.", "r²SCAN+U+SOC single point with band energies (36 atoms, 3×3×3 k-mesh, bands at 18 k-points): 1.9 min on 16 vCPUs (AMD EPYC).", "Together these used 35 vCPU-hours."]}}